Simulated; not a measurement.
{"series": "Ions by the loss of NH2 from MoCp₃₋ₙ(NH2)ₙ, in the gas", "what_changes": "the number of Cp ligands that NH2 replaces, n", "about": "These values are gathered from the members' own records, and the series may have further members that aren't given here. A pair of members is compared in the methods that have both. The methods disagree on it if two put it in opposite orders, each by more than any stated margin, and it's otherwise too close to tell if one is within that margin. Signs are counted likewise. A percentage is null where the mean size is within the margin. Agreement between methods doesn't show that they're right.", "quantities": [{"quantity": "the threshold at 0 K of dissociative attachment, with the electron on what is lost, in eV", "methods_and_checks": ["A threshold is the least energy that an electron has to bring for the parts at rest, with no barrier or resonance calculated, and a negative one means that the step gives out energy. Single points in PySCF, in a triple-zeta basis with diffuse functions (quadruple zeta for CCSD(T)), on ωB97X-D3(BJ) structures, with a shared spin–orbit shift and, unless the value is vertical, zero-point energy. A member may never have been made. Each ion has the lowest form that any start reached. Other isomers weren't searched for, and may lie lower. Thresholds of attachment aren't checked against measurements."], "members": [{"member": "e⁻ + MoCp2(NH2) → MoCp2 + NH2⁻", "ωB97M-V": 1.66, "PBE0-D3(BJ)": 1.71, "r²SCAN-D4": 1.77, "B2GP-PLYP-D3(BJ)": 1.82}, {"member": "e⁻ + MoCp(NH2)2 → MoCp(NH2) + NH2⁻", "note": "The doublet of MoCp(NH2)2 lies too close to its quartet to be sure of its spin. ", "ωB97M-V": 2.51, "PBE0-D3(BJ)": 2.59, "r²SCAN-D4": 2.61, "B2GP-PLYP-D3(BJ)": 2.45, "CCSD(T)": 2.42}, {"member": "e⁻ + Mo(NH2)3 → Mo(NH2)2 + NH2⁻", "ωB97M-V": 2.93, "PBE0-D3(BJ)": 2.98, "r²SCAN-D4": 2.92, "B2GP-PLYP-D3(BJ)": 2.97, "CCSD(T)": 2.86}], "agreement": {"margin": 0.05, "all methods": {"on_each_member's_sign": {"agree": 3, "disagree": 0}, "on_each_pair's_order": {"agree": 3, "disagree": 0}}, "PBE0-D3(BJ) against ωB97M-V": {"on_each_member's_sign": {"agree": 3, "disagree": 0}, "on_each_pair's_order": {"agree": 3, "disagree": 0}, "mean_difference": 0.06, "mean_absolute_difference_as_percent_of_the_mean_size": 2.5, "mean_absolute_difference_in_changes_between_members_as_percent_of_their_mean_size": 2.4}, "r²SCAN-D4 against ωB97M-V": {"on_each_member's_sign": {"agree": 3, "disagree": 0}, "on_each_pair's_order": {"agree": 3, "disagree": 0}, "mean_difference": 0.0667, "mean_absolute_difference_as_percent_of_the_mean_size": 3.1, "mean_absolute_difference_in_changes_between_members_as_percent_of_their_mean_size": 9.4}, "B2GP-PLYP-D3(BJ) against ωB97M-V": {"on_each_member's_sign": {"agree": 3, "disagree": 0}, "on_each_pair's_order": {"agree": 3, "disagree": 0}, "mean_difference": 0.0467, "mean_absolute_difference_as_percent_of_the_mean_size": 3.7, "mean_absolute_difference_in_changes_between_members_as_percent_of_their_mean_size": 17.3}, "CCSD(T) against ωB97M-V": {"on_each_member's_sign": {"agree": 2, "disagree": 0}, "on_each_pair's_order": {"agree": 1, "disagree": 0}, "mean_difference": -0.08, "mean_absolute_difference_as_percent_of_the_mean_size": 2.9, "mean_absolute_difference_in_changes_between_members_as_percent_of_their_mean_size": 4.8}}}, {"quantity": "the threshold at 0 K of dissociative ionisation, in eV", "methods_and_checks": ["A threshold is the least energy that an electron has to bring for the parts at rest, with no barrier or resonance calculated, and a negative one means that the step gives out energy. Single points in PySCF, in a triple-zeta basis with diffuse functions (quadruple zeta for CCSD(T)), on ωB97X-D3(BJ) structures, with a shared spin–orbit shift and, unless the value is vertical, zero-point energy. A member may never have been made. Each ion has the lowest form that any start reached. Other isomers weren't searched for, and may lie lower. The check that follows covers only the members that are marked as within it. On 16 measured thresholds of dissociative ionisation (of halomethanes, three hydrides and three carbonyls), ωB97M-V is off by a mean of 0.25 eV (2.1%), which passes the limit of 3% that was set beforehand, as do its trends."], "members": [{"member": "e⁻ + MoCp2(NH2) → MoCp2⁺ + NH2 + 2 e⁻", "ωB97M-V": 8.19, "PBE0-D3(BJ)": 8.05, "r²SCAN-D4": 8.14, "B2GP-PLYP-D3(BJ)": 8.36}, {"member": "e⁻ + MoCp(NH2)2 → MoCp(NH2)⁺ + NH2 + 2 e⁻", "note": "The doublet of MoCp(NH2)2 lies too close to its quartet to be sure of its spin. ", "ωB97M-V": 9.19, "PBE0-D3(BJ)": 9.04, "r²SCAN-D4": 9.05, "B2GP-PLYP-D3(BJ)": 9.11, "CCSD(T)": 9.19}, {"member": "e⁻ + Mo(NH2)3 → Mo(NH2)2⁺ + NH2 + 2 e⁻", "ωB97M-V": 10.44, "PBE0-D3(BJ)": 10.34, "r²SCAN-D4": 10.24, "B2GP-PLYP-D3(BJ)": 10.41, "CCSD(T)": 10.48}], "agreement": {"margin": 0.05, "all methods": {"on_each_member's_sign": {"agree": 3, "disagree": 0}, "on_each_pair's_order": {"agree": 3, "disagree": 0}}, "PBE0-D3(BJ) against ωB97M-V": {"on_each_member's_sign": {"agree": 3, "disagree": 0}, "on_each_pair's_order": {"agree": 3, "disagree": 0}, "mean_difference": -0.13, "mean_absolute_difference_as_percent_of_the_mean_size": 1.4, "mean_absolute_difference_in_changes_between_members_as_percent_of_their_mean_size": 2.2}, "r²SCAN-D4 against ωB97M-V": {"on_each_member's_sign": {"agree": 3, "disagree": 0}, "on_each_pair's_order": {"agree": 3, "disagree": 0}, "mean_difference": -0.13, "mean_absolute_difference_as_percent_of_the_mean_size": 1.4, "mean_absolute_difference_in_changes_between_members_as_percent_of_their_mean_size": 6.7}, "B2GP-PLYP-D3(BJ) against ωB97M-V": {"on_each_member's_sign": {"agree": 3, "disagree": 0}, "on_each_pair's_order": {"agree": 3, "disagree": 0}, "mean_difference": 0.02, "mean_absolute_difference_as_percent_of_the_mean_size": 1.0, "mean_absolute_difference_in_changes_between_members_as_percent_of_their_mean_size": 11.1}, "CCSD(T) against ωB97M-V": {"on_each_member's_sign": {"agree": 2, "disagree": 0}, "on_each_pair's_order": {"agree": 1, "disagree": 0}, "mean_difference": 0.02, "mean_absolute_difference_as_percent_of_the_mean_size": 0.2, "mean_absolute_difference_in_changes_between_members_as_percent_of_their_mean_size": 3.2}}}, {"quantity": "the threshold at 0 K of dissociative attachment, with the electron on what remains, in eV", "methods_and_checks": ["A threshold is the least energy that an electron has to bring for the parts at rest, with no barrier or resonance calculated, and a negative one means that the step gives out energy. Single points in PySCF, in a triple-zeta basis with diffuse functions (quadruple zeta for CCSD(T)), on ωB97X-D3(BJ) structures, with a shared spin–orbit shift and, unless the value is vertical, zero-point energy. A member may never have been made. Each ion has the lowest form that any start reached. Other isomers weren't searched for, and may lie lower. Thresholds of attachment aren't checked against measurements."], "members": [{"member": "e⁻ + MoCp2(NH2) → MoCp2⁻ + NH2", "ωB97M-V": 1.88, "PBE0-D3(BJ)": 1.76, "r²SCAN-D4": 1.79, "B2GP-PLYP-D3(BJ)": 1.7}, {"member": "e⁻ + MoCp(NH2)2 → MoCp(NH2)⁻ + NH2", "note": "The doublet of MoCp(NH2)2 lies too close to its quartet to be sure of its spin. Its own record has more doubts.", "ωB97M-V": 2.81, "PBE0-D3(BJ)": 2.87, "r²SCAN-D4": 2.8, "B2GP-PLYP-D3(BJ)": 2.98, "CCSD(T)": 2.61}, {"member": "e⁻ + Mo(NH2)3 → Mo(NH2)2⁻ + NH2", "note": "In the reference determinant of B2GP-PLYP-D3(BJ), Mo(NH2)2⁻ is a mixture of spins (⟨S²⟩ is 4.19, against 3.75 for a pure quartet), which makes B2GP-PLYP-D3(BJ) less sure.", "ωB97M-V": 3.06, "PBE0-D3(BJ)": 3.23, "r²SCAN-D4": 3.2, "B2GP-PLYP-D3(BJ)": 3.2, "CCSD(T)": 3.0}], "agreement": {"margin": 0.05, "all methods": {"on_each_member's_sign": {"agree": 3, "disagree": 0}, "on_each_pair's_order": {"agree": 3, "disagree": 0}}, "PBE0-D3(BJ) against ωB97M-V": {"on_each_member's_sign": {"agree": 3, "disagree": 0}, "on_each_pair's_order": {"agree": 3, "disagree": 0}, "mean_difference": 0.0367, "mean_absolute_difference_as_percent_of_the_mean_size": 4.5, "mean_absolute_difference_in_changes_between_members_as_percent_of_their_mean_size": 24.6}, "r²SCAN-D4 against ωB97M-V": {"on_each_member's_sign": {"agree": 3, "disagree": 0}, "on_each_pair's_order": {"agree": 3, "disagree": 0}, "mean_difference": 0.0133, "mean_absolute_difference_as_percent_of_the_mean_size": 3.1, "mean_absolute_difference_in_changes_between_members_as_percent_of_their_mean_size": 19.5}, "B2GP-PLYP-D3(BJ) against ωB97M-V": {"on_each_member's_sign": {"agree": 3, "disagree": 0}, "on_each_pair's_order": {"agree": 3, "disagree": 0}, "mean_difference": 0.0433, "mean_absolute_difference_as_percent_of_the_mean_size": 6.3, "mean_absolute_difference_in_changes_between_members_as_percent_of_their_mean_size": 29.7}, "CCSD(T) against ωB97M-V": {"on_each_member's_sign": {"agree": 2, "disagree": 0}, "on_each_pair's_order": {"agree": 1, "disagree": 0}, "mean_difference": -0.13, "mean_absolute_difference_as_percent_of_the_mean_size": 4.4, "mean_absolute_difference_in_changes_between_members_as_percent_of_their_mean_size": 56.0}}}]}